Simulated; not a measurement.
{"material": "amorphous Zn₄₆In₂₆Hf₁₅Ga₁₃ oxide", "nominal_atomic_percent": {"Ga": 5.54, "Hf": 6.4, "In": 11.09, "O": 57.36, "Zn": 19.62}, "how_its_cells_were_made": "The learned potential PET-MAD-S 1.6 cooled 6 melts of about 100 atoms (starting temperature 3100 to 3600 K) at 69 to 79 K/ps, with its pressure corrected to DFT's, to 45% of their starting temperature, and then to 300 K in a few ps. VASP, in r²SCAN+rVV10 without spin, then relaxed each glass's atoms and volume at 0 K. Springs kept the hot anions from pairing. So fast a quench leaves more disorder than a real glass has, and the composition may really crystallise or unmix.", "cell": "Number 2 of 6. One cell's values scatter about the glass's.", "atoms_in_the_cell": {"Ga": 6, "Hf": 6, "In": 12, "O": 59, "Zn": 20}, "structure": {"method": "A learned potential's quench, last relaxed in r²SCAN+rVV10 by our DFT code.", "cubic_cell_side_angstrom": 10.777, "positions_angstrom": {"Ga": [[4.0, 1.64, 3.62], [9.69, 6.61, 1.26], [4.47, 2.18, 0.49], [0.08, 8.98, 5.53], [2.54, 6.61, 5.04], [8.55, 8.48, 3.34]], "Hf": [[10.77, 5.85, 6.72], [10.01, 3.19, 1.21], [6.45, 0.09, 2.79], [0.55, 1.12, 3.46], [5.48, 7.42, 4.67], [9.27, 10.39, 0.97]], "In": [[6.71, 5.0, 1.5], [3.93, 0.56, 8.46], [1.64, 6.0, 9.79], [4.61, 5.27, 9.82], [5.35, 4.44, 4.42], [7.2, 4.71, 7.09], [3.37, 3.93, 6.66], [6.46, 10.24, 10.39], [2.85, 9.64, 3.25], [7.32, 2.31, 10.09], [0.75, 4.59, 3.79], [1.64, 8.92, 8.28]], "O": [[7.11, 4.09, 3.37], [3.58, 8.18, 4.54], [2.79, 2.13, 7.59], [3.69, 3.19, 4.48], [8.2, 3.74, 0.66], [2.84, 10.15, 6.96], [4.19, 5.91, 5.65], [9.16, 8.31, 5.09], [0.92, 9.98, 4.28], [8.9, 6.34, 10.3], [8.24, 2.94, 6.01], [2.03, 6.13, 3.35], [2.69, 2.19, 0.04], [5.13, 6.09, 2.98], [1.12, 7.49, 5.91], [6.96, 6.15, 5.32], [7.95, 3.66, 8.72], [1.7, 4.92, 5.79], [5.28, 9.68, 1.32], [0.15, 1.59, 8.14], [2.44, 10.33, 9.77], [0.59, 6.97, 0.44], [3.14, 7.56, 9.17], [1.1, 3.04, 2.45], [4.59, 10.67, 4.06], [10.07, 1.44, 0.14], [7.46, 0.83, 0.99], [5.92, 6.57, 0.28], [0.42, 7.12, 8.4], [5.68, 8.47, 6.41], [5.53, 3.6, 6.43], [9.94, 5.19, 4.98], [5.9, 6.07, 8.35], [5.08, 9.38, 9.1], [8.85, 6.01, 7.35], [5.58, 0.46, 7.02], [3.1, 5.37, 0.55], [7.86, 0.47, 8.98], [0.45, 1.87, 5.3], [5.32, 1.29, 9.9], [0.5, 10.6, 1.69], [9.59, 2.06, 2.88], [6.72, 1.32, 4.3], [9.91, 8.34, 2.06], [0.05, 4.23, 7.87], [0.04, 9.83, 7.17], [2.83, 8.44, 1.56], [7.91, 8.42, 8.26], [8.47, 10.3, 2.91], [2.93, 4.68, 8.64], [0.49, 4.05, 10.49], [10.34, 9.59, 10.08], [7.85, 8.9, 0.39], [2.48, 0.91, 2.95], [6.57, 8.73, 3.54], [7.97, 6.72, 2.4], [5.5, 3.72, 0.17], [10.05, 5.04, 2.21], [5.1, 1.74, 2.14]], "Zn": [[4.8, 7.7, 8.02], [0.91, 8.68, 1.2], [8.41, 5.52, 3.95], [8.2, 2.55, 4.07], [4.47, 10.01, 5.88], [9.96, 2.67, 6.8], [3.38, 6.56, 2.05], [1.38, 3.01, 8.86], [9.63, 7.97, 9.33], [8.01, 7.58, 6.52], [9.45, 4.73, 9.3], [6.54, 1.87, 6.19], [6.82, 9.94, 7.71], [7.19, 7.05, 9.59], [1.27, 0.73, 0.07], [9.79, 0.17, 8.71], [6.4, 8.0, 1.54], [2.12, 3.79, 0.99], [1.37, 0.83, 6.73], [3.73, 9.0, 10.66]]}}, "density": {"method": "The volume that VASP's r²SCAN+rVV10 gave after the learned potential's quench.", "known_error": "It was 4% from the measured density (root mean square) in 45 oxide glasses and dense films.", "g_per_cm3": 6.79}, "thermal_conductivity": {"method": "Calculated by the harmonic theory of Allen and Feldman, in r²SCAN+rVV10 without spin, by our plane-wave PAW DFT code. That relaxed the cell's atoms again at its volume, to 0.003 eV/Å, and found its force constants by perturbation theory, at 500 eV and Γ. They were interpolated to 4×4×4 wavevectors, with the long-ranged forces of the Born charges. A mode's diffusivity sums its couplings to the others by the heat flux, and we gave that sum's delta function a Gaussian's standard deviation of 0.94 meV, which is four spacings of the lower half of the modes. The modes have Bose–Einstein statistics, and the structure is frozen at every temperature. Anharmonicity, the long free paths of sound waves, any electrons' heat and a film's interfaces are left out.", "known_error": "It usually reads low, and it failed its check on films. For about 55 bulk oxide glasses at room temperature, it gave a median 0.8 of the measured value, and 0.65 to 1.1 for eight in ten. About a quarter of those were measured as diffusivities, which we multiplied by our own heat capacities. For 19 oxide and nitride films the median was 0.8 too, but that range was 0.5 to 1.6, and it predicted the changes between one laboratory's films no better than assuming none. In–Zn and In–Ga–Zn oxides read 0.45 to 0.75, and no oxide of Hf or Zr could be checked. Other temperatures are nearly unchecked, and the cold values can be much lower still, as Si₃N₄'s was at 100 K.", "cautions": ["Some of these results are doubtful; see the notes after them."], "at_300_k_w_per_m_k": 0.823, "along_x_y_and_z_at_300_k_w_per_m_k": [0.87, 0.806, 0.792], "by_temperature_w_per_m_k": {"100 K": 0.464, "150 K": 0.609, "200 K": 0.709, "250 K": 0.776, "300 K": 0.823, "400 K": 0.878, "500 K": 0.908, "600 K": 0.926}, "notes_on_the_results": {"cautions": ["In this cell, the Bragg reflections are near or over our limit for a glass, so there may be some crystalline order."]}}, "dielectric_response": {"method": "Perturbation theory in r²SCAN+rVV10 by our DFT code, on a shifted 2×2×2 mesh, with the ions' part from the harmonic modes at Γ. One soft mode can dominate that part in a cell.", "known_error": "These weren't themselves checked against measurements. In 356 oxide cells both constants were a median 2% above those of a method in VASP, whose static constant erred by about 25% against measured oxides. That one was 1.6 to 1.8 times too high for five of nine films with much La or Zr, and only 0.4 to 0.6 of the four highest measured constants, those of Nb₂O₅, SrTa₂O₆, LaLuO₃ and a bismuth borate.", "electronic_dielectric_constant": 4.27, "static_dielectric_constant": 15.7, "mean_born_charges_e": {"Ga": 2.94, "Hf": 4.89, "In": 3.28, "O": -2.2, "Zn": 2.19}}, "run_times": ["r²SCAN+rVV10 relaxation, perturbation theory with a field and Allen–Feldman sums in our DFT code (103 atoms): 740 s on 16 vCPUs (AMD EPYC)."]}